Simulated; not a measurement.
{"material": "Al0.83Sc0.17N with Lu on 16.7% of the cation sites, stress-free", "wanted": "its permittivity, stiffness and piezoelectric constants", "series": ["Wurtzites with 8 Lu on cation sites, in a cell of 48 formula units, stress-free: the host changes", "Al0.83Sc0.17N with 8 X on cation sites, in a cell of 48 formula units, stress-free: the element X changes", "Al0.83Sc0.17N with n Lu on cation sites, in a cell of 48 formula units, stress-free: the number n changes"], "method": "Plane-wave PAW DFT in our DFT code, at 0 K, in a neutral periodic cell of 48 formula units, Al32Sc8Lu8N48, with a smooth cutoff centred at 570 eV (510 in HSE06). Structures were searched with the learned potential PET-MAD, and relaxed on the forces of r²SCAN+rVV10. The cations are in one fixed quasi-random arrangement. The cell's a and c are relaxed, and it keeps its hexagonal shape. Values in r²SCAN, PBEsol, LDA and HSE06 are each relaxed again in that functional, on its own lattice. Gaps are between the last filled and the first empty level on four k-points that include Γ, after a search for lower electronic states. Optical permittivities and Born charges are by perturbation theory, on k-points that our DFT code refines. The ions' harmonic response, the stiffness and the Berry phases are by finite differences on the k-point (¼, ¼, ¼), and in HSE06 on those four points.", "definitions": "Permittivities are relative and at fixed strain, stiffnesses are at fixed field, and piezoelectric constants are the proper ones. All are those of one domain, with no part from moving walls, hopping defects or a change of phase. Axis 3 is c, from a cation to the anion that it bonds along c, and the tensors are averaged about it. d33f = e33/C33 and e31f = e31 − e33·C13/C33 are a clamped film's, kt² = e33²/(e33² + ε₀·ε33·C33), and the sound speed is the longitudinal one at open circuit. The effective polar frequency is that at which one vibration with all the Born charges' strength would give the ions' part of the permittivity. The shifts are means along axis 3, for a field or a strain along it, and linearity is tested only there. Coordinations are Hoppe's effective ones.", "known_errors": ["Mean errors of r²SCAN+rVV10 against measurements at room temperature, with marks that were set beforehand: undoped wurtzites' stiffness, 5% on 15 values (mark 10%); undoped wurtzites' piezoelectric constants, 17% on 6 values (mark 20%); undoped wurtzites' static permittivity, 8% on 5 values (mark 15%); AlScN's stiffness, 5% on 14 values (mark 10%) and 8% on 6 changes with doping (mark 50%); AlScN's piezoelectric constants e, 10% on 11 values (mark 20%) and 22% on 2 changes with doping (mark 50%); AlScN's piezoelectric constants d, 13% on 7 values (mark 30%); d33 in wurtzite alloys other than AlScN, 57% on 4 values (mark 30%), which misses; their gain in d33, 37% on 6 changes with doping (mark 50%); AlN alloys' coupling, 36% on 7 values (mark 30%) and 65% on 2 changes with doping (mark 50%), which misses; AlN alloys' sound speed, 6% on 5 values (mark 7%) and 20% on 3 changes with doping (mark 50%); AlN alloys' static permittivity, 19% on 8 values (mark 20%); wurtzites' optical permittivity, 12% on 11 values (mark 10%) and 37% on 5 changes with doping (mark 50%), which misses.", "For AlN and its alloys alone, the sizes were off by these amounts: static permittivity −35 to +15% (9 values); constants e −13 to +24% (14 values); constants d −22 to +28% (9 values); coupling −4 to +94% (7 values); stiffness −16 to +14% (19 values); optical permittivity −6 to −3% (3 values).", "Most alloys' measured values are films' or resonators', and laboratories differ by up to about half, so that error may not all be the method's. Strained films, GaN's piezoelectric constants and hosts other than AlN, GaN and ZnO weren't checked against measurements.", "Against denser k-meshes, in three alloys, the semilocal permittivities, stiffnesses and e33 moved by 0.2% at most, and the shears' e by under 2%.", "In 8 polar cells VASP, along our DFT code's patterns of shifts, differed on average by 12.6% in the ions' part of ε33, 1.2% in e33 and 0.3% in C33.", "In 12 nitride alloys, the standard deviation between two or three quasi-random arrangements was 0 to 8% in e33, 1 to 12% in d33f and 0 to 5% in ε33."], "phases": {"wurtzite": {"static_permittivity_33": {"r²SCAN+rVV10": 12.37, "r²SCAN": 12.38, "PBEsol": 13.23, "LDA": 13.0, "HSE06": 12.3}, "static_permittivity_11": {"r²SCAN+rVV10": 9.43, "r²SCAN": 9.47, "PBEsol": 9.98, "LDA": 9.79, "HSE06": 9.29}, "optical_permittivity_33": {"r²SCAN+rVV10": 5.2, "r²SCAN": 5.17, "PBEsol": 5.71, "LDA": 5.65, "HSE06": 4.95}, "optical_permittivity_11": {"r²SCAN+rVV10": 5.01, "r²SCAN": 4.98, "PBEsol": 5.45, "LDA": 5.41, "HSE06": 4.77}, "e33_C_per_m2": {"r²SCAN+rVV10": 2.28, "r²SCAN": 2.2, "PBEsol": 2.4, "LDA": 2.52, "HSE06": 2.29}, "e31_C_per_m2": {"r²SCAN+rVV10": -0.72, "r²SCAN": -0.69, "PBEsol": -0.74, "LDA": -0.77, "HSE06": -0.71}, "e15_C_per_m2": {"r²SCAN+rVV10": -0.28, "r²SCAN": -0.27, "PBEsol": -0.29, "LDA": -0.3, "HSE06": -0.28}, "d33_pm_per_V": {"r²SCAN+rVV10": 18.6, "r²SCAN": 17.3, "PBEsol": 23.2, "LDA": 24.4, "HSE06": 18.8}, "d31_pm_per_V": {"r²SCAN+rVV10": -7.1, "r²SCAN": -6.7, "PBEsol": -8.8, "LDA": -9.2, "HSE06": -7.2}, "d15_pm_per_V": {"r²SCAN+rVV10": -3.0, "r²SCAN": -2.8, "PBEsol": -3.2, "LDA": -3.2, "HSE06": -2.9}, "d33f_pm_per_V": {"r²SCAN+rVV10": 10.22, "r²SCAN": 9.77, "PBEsol": 11.94, "LDA": 12.18, "HSE06": 10.37}, "e31f_C_per_m2": {"r²SCAN+rVV10": -2.05, "r²SCAN": -1.93, "PBEsol": -2.27, "LDA": -2.44, "HSE06": -2.05}, "thickness_coupling_kt2_percent": {"r²SCAN+rVV10": 17.5, "r²SCAN": 16.4, "PBEsol": 19.6, "LDA": 21.0, "HSE06": 17.9}, "C33_GPa": {"r²SCAN+rVV10": 223, "r²SCAN": 225, "PBEsol": 201, "LDA": 207, "HSE06": 221}, "C11_GPa": {"r²SCAN+rVV10": 294, "r²SCAN": 293, "PBEsol": 278, "LDA": 292, "HSE06": 293}, "C12_GPa": {"r²SCAN+rVV10": 146, "r²SCAN": 142, "PBEsol": 143, "LDA": 152, "HSE06": 144}, "C13_GPa": {"r²SCAN+rVV10": 130, "r²SCAN": 127, "PBEsol": 128, "LDA": 137, "HSE06": 129}, "C44_GPa": {"r²SCAN+rVV10": 96, "r²SCAN": 96, "PBEsol": 90, "LDA": 94, "HSE06": 97}, "sound_speed_along_c_km_per_s": {"r²SCAN+rVV10": 7.49, "r²SCAN": 7.49, "PBEsol": 7.21, "LDA": 7.28, "HSE06": 7.48}, "gap_eV": {"r²SCAN+rVV10": 3.75, "r²SCAN": 3.78, "PBEsol": 3.24, "LDA": 3.31, "HSE06": 4.54}, "lattice_constants_A": {"r²SCAN+rVV10": [3.288, 5.054], "r²SCAN": [3.291, 5.069], "PBEsol": [3.293, 5.041], "LDA": [3.269, 4.989], "HSE06": [3.294, 5.056]}, "what_explains_them_in_r²SCAN+rVV10": {"c_over_a": 1.537, "mean_u": 0.3936, "least_and_most_buckling_of_a_column_A": [0.31, 0.66], "volume_per_cation_site_A3": 23.65, "density_g_per_cm3": 4.819, "by_element": {"Al": {"coordination": 4.0, "bond_A": 1.911, "bader_charge_e": 2.49, "born_charge_11_33_e": [2.63, 2.73], "shift_against_N_pm_per_MV_per_cm": 0.26, "shift_against_N_pm_per_percent_of_strain": 1.0}, "Lu": {"coordination": 4.0, "bond_A": 2.153, "bader_charge_e": 1.92, "born_charge_11_33_e": [2.83, 3.12], "shift_against_N_pm_per_MV_per_cm": 0.38, "shift_against_N_pm_per_percent_of_strain": 2.27}, "Sc": {"coordination": 4.0, "bond_A": 2.085, "bader_charge_e": 1.89, "born_charge_11_33_e": [3.06, 3.3], "shift_against_N_pm_per_MV_per_cm": 0.46, "shift_against_N_pm_per_percent_of_strain": 2.08}, "N": {"coordination": 3.7, "bond_A": 1.953, "bader_charge_e": -2.29, "born_charge_11_33_e": [-2.73, -2.89]}}, "largest_shear_stress_that_the_held_shape_leaves_GPa": 0.5, "effective_polar_frequency_11_33_per_cm": [594, 492], "ions'_part_of_the_permittivity_33": {"linear": 7.17, "between fields of ±1 MV/cm": 7.15}, "with_the_ions_clamped": {"e33_C_per_m2": -0.49, "C33_GPa": 368}, "ions'_part_of_e33_C_per_m2": {"linear": 2.77, "between strains of ±0.5%": 2.77}}}}, "changes": {"from": "AlN with Sc on 16.7% of the cation sites, stress-free", "the wurtzite phase's static permittivity along c": {"r²SCAN+rVV10": 1.45, "r²SCAN": 1.44, "PBEsol": 1.57, "LDA": 1.59, "HSE06": 1.44, "methods_agree_on_the_sign": "yes"}, "the wurtzite phase's e33, in C/m²": {"r²SCAN+rVV10": 0.29, "r²SCAN": 0.28, "PBEsol": 0.32, "LDA": 0.34, "HSE06": 0.28, "methods_agree_on_the_sign": "yes"}, "the wurtzite phase's d33 with its plane clamped, in pm/V": {"r²SCAN+rVV10": 3.24, "r²SCAN": 3.06, "PBEsol": 3.95, "LDA": 4.08, "HSE06": 3.26, "methods_agree_on_the_sign": "yes"}, "the wurtzite phase's thickness coupling kt², in %": {"r²SCAN+rVV10": 4.9, "r²SCAN": 4.6, "PBEsol": 5.8, "LDA": 6.1, "HSE06": 5.0, "methods_agree_on_the_sign": "yes"}, "the wurtzite phase's C33, in GPa": {"r²SCAN+rVV10": -62, "r²SCAN": -62, "PBEsol": -59, "LDA": -62, "HSE06": -62, "methods_agree_on_the_sign": "yes"}}, "r²SCAN+rVV10_structure_of_the_wurtzite_phase": {"cell_A": [[9.863, 0.0, 0.0], [0.0, 11.389, 0.0], [0.0, 0.0, 10.107]], "fractional_positions": {"Al": "0.0068 0.0003 0.0038; 0.1673 0.2443 0.0084; 0.9966 0.1594 0.2475; 0.1665 0.4082 0.2484; 0.9975 0.0013 0.5006; 0.0016 0.1548 0.7547; 0.0068 0.4932 0.0065; 0.1682 0.7587 0.9990; 0.1639 0.9262 0.2505; 0.0055 0.5080 0.5034; 0.1626 0.7579 0.5050; 0.0029 0.6782 0.7601; 0.1633 0.9221 0.7534; 0.3263 0.9992 0.0049; 0.4941 0.2484 0.0027; 0.3409 0.1648 0.2452; 0.5009 0.4040 0.2574; 0.5079 0.2453 0.4968; 0.3324 0.1558 0.7574; 0.3301 0.4931 0.0166; 0.4932 0.7578 0.0059; 0.5001 0.9244 0.2469; 0.4925 0.7545 0.5001; 0.4902 0.9224 0.7606; 0.8408 0.2454 0.0015; 0.6670 0.1680 0.2456; 0.8337 0.2433 0.5004; 0.6671 0.1621 0.7575; 0.8355 0.7596 0.0057; 0.8345 0.9297 0.2467; 0.6627 0.4939 0.5045; 0.8443 0.9209 0.7624", "Lu": "0.1683 0.2422 0.4879; 0.1685 0.4143 0.7542; 0.0055 0.6698 0.2336; 0.6678 0.0087 0.5065; 0.8424 0.4073 0.7334; 0.6641 0.4936 0.9938; 0.8369 0.7518 0.4951; 0.6633 0.6778 0.7469", "Sc": "0.3343 0.9940 0.4945; 0.4916 0.4017 0.7392; 0.3313 0.6759 0.2393; 0.3341 0.5070 0.4789; 0.3281 0.6740 0.7485; 0.6656 0.0019 0.9871; 0.8360 0.4048 0.2568; 0.6582 0.6701 0.2445", "N": "0.0028 0.0025 0.1902; 0.1675 0.2417 0.2028; 0.9826 0.1574 0.4343; 0.1530 0.4227 0.4381; 0.0012 0.9989 0.6931; 0.1666 0.2290 0.7028; 0.0036 0.1625 0.9458; 0.1700 0.4115 0.9683; 0.0099 0.4851 0.1908; 0.1729 0.7754 0.1814; 0.0190 0.6629 0.4450; 0.1510 0.9166 0.4394; 0.0065 0.5255 0.6904; 0.1545 0.7645 0.6966; 0.0018 0.6664 0.9579; 0.1660 0.9202 0.9425; 0.3318 0.0037 0.1962; 0.5016 0.2465 0.1900; 0.3582 0.1645 0.4298; 0.5106 0.4053 0.4486; 0.3293 0.9985 0.7033; 0.5005 0.2221 0.6861; 0.3321 0.1625 0.9497; 0.4748 0.4058 0.9461; 0.3359 0.4854 0.2102; 0.4972 0.7689 0.1889; 0.3269 0.6880 0.4496; 0.5035 0.9061 0.4319; 0.3369 0.5056 0.6817; 0.4890 0.7736 0.6862; 0.3315 0.6622 0.9657; 0.4799 0.9141 0.9466; 0.6644 0.0061 0.1997; 0.8355 0.2328 0.1872; 0.6714 0.1866 0.4312; 0.8384 0.4166 0.4724; 0.6674 0.9951 0.7320; 0.8345 0.2192 0.6867; 0.6663 0.1854 0.9426; 0.8556 0.4059 0.9513; 0.6570 0.4888 0.2057; 0.8261 0.7698 0.1960; 0.6454 0.6559 0.4592; 0.8449 0.9286 0.4326; 0.6594 0.4948 0.6976; 0.8505 0.7648 0.7081; 0.6646 0.6855 0.9646; 0.8519 0.9169 0.9489"}}, "run_times": ["one phase's search with PET-MAD, and its r²SCAN+rVV10 relaxations in our DFT code (96 atoms): 169 s on 4 vCPUs (AMD EPYC).", "one phase's search with PET-MAD, and its r²SCAN+rVV10 relaxations in our DFT code (96 atoms): 194 s on 8 vCPUs (AMD EPYC).", "r²SCAN+rVV10 relaxations and responses to fields and strains, for 1 phase, in our DFT code (96 atoms): 618 s on 16 vCPUs (AMD EPYC).", "the phases relaxed again in r²SCAN, in our DFT code, with steps from PET-MAD (96 atoms): 34 s on 8 vCPUs (AMD EPYC).", "r²SCAN relaxations and responses to fields and strains, for 1 phase, in our DFT code (96 atoms): 428 s on 16 vCPUs (AMD EPYC).", "the phases relaxed again in PBEsol, in our DFT code, with steps from PET-MAD (96 atoms): 29 s on 8 vCPUs (AMD EPYC).", "PBEsol relaxations and responses to fields and strains, for 1 phase, in our DFT code (96 atoms): 377 s on 16 vCPUs (AMD EPYC).", "the phases relaxed again in LDA, in our DFT code, with steps from PET-MAD (96 atoms): 33 s on 8 vCPUs (AMD EPYC).", "LDA relaxations and responses to fields and strains, for 1 phase, in our DFT code (96 atoms): 299 s on 16 vCPUs (AMD EPYC).", "HSE06 relaxations and responses to fields and strains, for 1 phase, in our DFT code (96 atoms): 170 s on one H200."]}